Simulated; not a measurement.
{"formula": "Cs4CeY3Se8", "space_group": "R-3m", "property": "electric field gradients and quadrupole couplings", "method": {"name": "r²SCAN+rVV10", "program": "dft", "known_error": "In our tests on 74 crystals, none a known magnet or with a U, 83 quadrupole couplings lay typically 10% from the measured ones, but small ones can be far off, and in four salts with nearly degenerate d orbitals Fe's Mössbauer splittings were mostly 1.6 to 3 times too large."}, "notes": ["The gradients are for atoms at rest. Vzz is the tensor's principal value of largest size. A coupling is the size of eQVzz/h, for the isotope's tabulated quadrupole moment Q (Stone, IAEA, INDC(NDS)-0833, 2021). A site's number counts its element's sites in the structure's order.", "Spin–orbit coupling is left out, which can move the gradients at and beside Ce. In our tests it moved some heavy elements' by next to nothing, and Bi's in Bi₂Se₃ by over half.", "The gradients are those of the magnetic state, whose order, uneven filling of the orbitals or slight distortion can give a site a gradient or an asymmetry that the structure's symmetry forbids. Where it makes a site's atoms differ, the largest is given. An NQR line leaves out the hyperfine field of that order, which would split it.", "The remaining notes are on the crystal's structure and ground state.", "r²SCAN leaves the 4f electron of trivalent Ce at the Fermi level, which can make an insulator a metal. A partly filled 4f shell has several states in r²SCAN, and a calculation can end in one that is up to 0.1 eV per atom above the lowest.", "Beside the open 4f shell of trivalent Ce, Eu or Yb, the gap in r²SCAN+rVV10 usually opens at the 4f levels, and was 4 to 8 times too narrow in our tests on five oxides.", "r²SCAN+rVV10 can choose the wrong magnetic order, or give one to a crystal that really has none."], "caution": "The crystal's structure or ground state is in some doubt; see the notes after the results.", "values": {"sites": {"Cs1": {"Vzz_1e21_V_per_m2": -15.6, "asymmetry": 0.0, "Vzz_axis": "along c", "isotope": "133Cs", "quadrupole_coupling_size_MHz": 1.29, "highest_NQR_line_MHz": 0.277}, "Cs2": {"Vzz_1e21_V_per_m2": -14.0, "asymmetry": 0.04, "Vzz_axis": "along c", "isotope": "133Cs", "quadrupole_coupling_size_MHz": 1.16, "highest_NQR_line_MHz": 0.248}, "Ce": {"Vzz_1e21_V_per_m2": null}, "Y": {"Vzz_1e21_V_per_m2": 1.71, "asymmetry": 0.26}, "Se1": {"Vzz_1e21_V_per_m2": -1.27, "asymmetry": 0.0}, "Se2": {"Vzz_1e21_V_per_m2": -2.8, "asymmetry": 0.38}}}, "structure": {"cell": {"a": 8.527, "c": 24.95}, "sites": [["Cs", "3a", 0, 0, 0], ["Cs", "9e", 0.5, 0, 0], ["Ce", "3b", 0, 0, 0.5], ["Y", "9d", 0.5, 0, 0.5], ["Se", "6c", 0, 0, 0.2287], ["Se", "18h", 0.1625, 0.8375, 0.1038]], "relaxed_in": "r²SCAN+rVV10", "starting_structure": "a calculated one from the Alexandria database"}, "ground_state": {"method": "r²SCAN+rVV10", "program": "dft", "energy_above_hull_meV_per_atom": 4, "magnetic_order": "ferromagnetic", "kind_of_order_is_decided_in_this_method": false}, "notes_on_the_results": {"notes": ["In 10²¹ V/m², Vzz comes out as +3.77 (asymmetry 0.00) at Ce. That isn't given as a value, since the f shell may be partly filled, and this calculation can't be relied on for which of its orbitals are filled.", "The remaining notes are on the crystal's structure and ground state.", "The magnetic order is undecided, since the lowest states are too close to rank with confidence. The spins lie 8.5 Å or more apart and hardly couple, so they would be paramagnetic at all but the lowest temperatures."]}, "run_times": {"this_property": ["r²SCAN+rVV10 single point with electric field gradients (16 atoms, 128 k-points, spin-polarised): 80 s on 16 vCPUs (Intel Xeon)."]}}